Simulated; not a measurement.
{"material": "amorphous SiO₂/largely crystalline HfO₂ with an oxide layer of 75% Nd and 25% Dy", "family": "dipole layers between amorphous silica and largely crystalline hafnia", "design": {"dopant": "Dy", "codopant": "Nd", "share": 75}, "added_cations_1e14_per_cm2": {"Dy": 1.81, "Nd": 5.44}, "method": "Learned potentials made this structure. NEP89 quenched the two films, and PET-MAD relaxed them, and then, with every mass set to 25 u, melted the middle of the stack at 5000 K, held it at 3200 K for 4.5 ps, cooled it to 1400 K in 9 ps and then to 100 K, and relaxed it. r²SCAN in our DFT code at 500 eV (PAW, Γ point, dipole correction) then relaxed it for up to 12 steps, towards 0.12 eV/Å. Atoms tagged 0 stayed where the potentials put them, and those tagged 2 moved as one body. The undoped stacks' and crystalline oxides' values were calculated beforehand in our DFT code, with the same PAW files. A threshold shift is the vacuum step of a blank, which is the same stack with a layer of HfO₂, less this stack's. The learned potential is poor for open 4f shells, so it melted Y in place of Dy, and only the DFT relaxation tells the two apart. There Dy is trivalent, with its 4f electrons held in the core, so their levels are left out of the gap. The learned potential is poor for open 4f shells, so it melted La in place of Nd, and only the DFT relaxation tells the two apart. There Nd is trivalent, with its 4f electrons held in the core, so their levels are left out of the gap.", "check_against_measurements": "This method missed its check: for six elements, differences between mean shifts were 0.32 V off, where 0.25 was allowed and predicting no change gives 0.44. That supports a large change's direction, and not its size. The other quantities are unchecked. Measured with Dy alone, in other stacks: about −0.25 V from a 1 nm cap, of which an unknown share reached the interface (Van Elshocht et al., Journal of Vacuum Science and Technology B 27, 209, 2009). No measured shift was compared for Nd.", "limits": "There is no silicon channel, gate metal or fixed charge, and the layer was put at the interface by hand. The potentials have no explicit long-range electrostatics. PET-MAD's energies favour large dipoles more than r²SCAN's do, so it probably exaggerates differences between layers. The slab's free faces can set its gap. The melt's height is fixed by an assumed volume for each oxide, which the added thickness mostly repeats.", "note": "This is one small glass. Its step scatters from glass to glass by 0.6 to 1.2 V, depending on the layer, so only the mean of many is a prediction. A state's shares are as our DFT code divides it among the atoms, and another division would give other shares.", "caution": "Some of these results are doubtful; see the notes after them.", "zero_of_the_shifts": "The blank only adds HfO₂ to HfO₂, which should shift nothing, yet its vacuum step lies 0.26 ± 0.05 V from that of the stack with no layer, for an unknown cause. So the zero of these shifts is unsure by about that much, and those from the blank were mostly more negative than the measured ones.", "threshold_shift_of_all_cells_V": {"mean": -0.584, "standard_error": 0.072, "cells": 128, "mean_from_the_stack_with_no_layer": -0.319}, "r2SCAN": {"vacuum_step_hafnia_less_silica_eV": -1.638, "slab_gap_eV": 4.106, "highest_filled_state_shares": {"O": 0.95, "Si": 0.0, "Hf": 0.03, "Nd": 0.01, "Dy": 0.0}, "lowest_empty_state_shares": {"O": 0.43, "Si": 0.0, "Hf": 0.35, "Nd": 0.15, "Dy": 0.07}, "threshold_shift_V": 0.079, "largest_force_left_eV_per_angstrom": 0.071, "dopants": {"Dy": {"effective_coordination_number": 4.45, "oxygen_bond_angstrom": 2.203, "share_of_its_oxygens_on_Si": 0.22, "share_of_its_oxygens_on_Hf": 0.78}, "Nd": {"effective_coordination_number": 5.42, "oxygen_bond_angstrom": 2.36, "share_of_its_oxygens_on_Si": 0.25, "share_of_its_oxygens_on_Hf": 0.79}}, "Si_O_Si_bridges": 43, "oxygens_on_one_Si": 10, "O_O_bonds": 0}, "structure_from_the_learned_potentials": {"cell_angstrom": [10.5, 10.5, 29.0], "elements": "O O Si O O O O Si Si O O Si O O O Si O O Si Si Si O O Si O O O Si O O Si Si O O O O O Si Si O O O Si Si O O Si O O Si O O O O O O O O O Si O Si Si O O O O Si Si O O Si O Hf O Hf O Hf Hf O O Hf Hf O O O O Hf O O O O O O O Hf O Hf O Hf O Hf O O Hf O O Hf O O O Hf O Hf O O O O O Hf O O O Hf O O O O Hf Hf O Hf Hf Hf O O O Hf O O O O O Hf Nd O Nd O Nd Nd O O Nd Nd O O O O O O Dy O O Dy", "tags": "01110100010100111001001000001100110001001010111011101010000110101111011111221112112122221122211211111212211122222222111112111212122112122221122211111111111111111111", "positions_angstrom": [[2.293, 9.936, 6.997], [6.845, 0.356, 10.414], [3.626, 6.703, 11.036], [2.616, 7.94, 10.797], [10.026, 10.475, 7.202], [8.881, 7.337, 13.608], [7.614, 9.796, 5.894], [3.198, 8.731, 6.403], [0.568, 2.601, 8.47], [7.996, 1.474, 17.403], [9.346, 1.275, 5.105], [3.234, 1.345, 10.796], [1.461, 1.271, 8.478], [9.196, 4.045, 5.237], [5.653, 4.403, 12.762], [6.371, 6.317, 9.596], [6.085, 7.93, 15.972], [6.15, 9.936, 8.049], [1.002, 10.329, 7.897], [6.89, 4.241, 11.737], [3.392, 6.002, 7.279], [3.493, 7.612, 7.556], [8.128, 5.122, 12.317], [0.441, 7.893, 5.603], [5.853, 1.203, 6.087], [0.282, 7.858, 7.244], [1.754, 5.787, 7.346], [6.083, 5.442, 6.545], [7.565, 7.276, 10.049], [4.192, 0.436, 9.743], [0.398, 6.431, 8.055], [9.341, 2.633, 6.026], [6.533, 4.819, 10.275], [3.502, 2.842, 10.196], [2.081, 8.043, 5.331], [0.166, 2.857, 6.928], [4.703, 9.292, 5.921], [2.947, 4.169, 9.493], [6.062, 10.117, 6.433], [10.09, 9.16, 5.021], [0.103, 2.749, 12.396], [6.029, 2.026, 8.548], [10.477, 3.204, 13.938], [9.2, 10.286, 5.797], [0.967, 9.397, 9.227], [1.448, 3.85, 8.98], [0.044, 1.703, 11.158], [9.614, 5.577, 7.459], [9.213, 0.733, 11.529], [4.294, 5.059, 13.382], [10.04, 2.357, 9.731], [6.267, 6.156, 7.988], [2.872, 5.35, 10.579], [4.55, 5.86, 6.078], [1.577, 1.118, 11.026], [10.116, 6.56, 5.091], [7.469, 5.895, 5.771], [5.995, 3.833, 6.548], [8.076, 2.392, 7.006], [5.737, 0.552, 9.207], [3.997, 6.464, 12.608], [9.087, 5.544, 5.882], [7.572, 1.082, 11.709], [3.85, 4.76, 8.249], [0.117, 8.513, 11.517], [1.212, 2.82, 14.955], [4.979, 6.949, 10.194], [1.087, 8.197, 10.304], [6.465, 2.39, 7.03], [7.302, 2.672, 11.707], [0.515, 6.794, 9.6], [8.797, 5.716, 13.663], [6.508, 4.326, 20.287], [8.12, 8.768, 19.667], [4.652, 0.562, 21.969], [8.144, 1.824, 23.548], [10.227, 3.445, 17.426], [0.898, 7.65, 19.911], [4.724, 3.787, 19.222], [6.39, 2.975, 23.977], [2.816, 1.535, 19.627], [4.676, 9.107, 16.671], [9.89, 4.41, 22.446], [6.53, 9.962, 20.336], [4.652, 5.812, 21.964], [9.897, 0.534, 23.922], [1.141, 0.568, 21.965], [4.646, 7.072, 23.545], [0.91, 6.053, 18.505], [8.2, 5.633, 17.861], [9.9, 8.225, 23.975], [8.148, 8.54, 22.162], [4.649, 8.539, 22.157], [4.592, 2.342, 15.521], [3.472, 9.953, 15.25], [4.645, 1.824, 23.548], [5.631, 1.903, 19.311], [4.762, 7.248, 20.066], [10.09, 10.293, 15.635], [9.829, 1.695, 16.524], [1.908, 5.395, 16.062], [1.142, 1.825, 23.547], [4.789, 8.764, 18.806], [1.141, 3.292, 22.156], [1.144, 7.075, 23.542], [2.797, 9.628, 20.407], [1.085, 8.956, 18.444], [5.893, 1.696, 17.046], [6.401, 0.534, 23.92], [4.644, 3.286, 22.153], [2.894, 5.782, 23.907], [9.897, 9.662, 22.449], [8.14, 5.818, 21.965], [2.893, 4.405, 22.443], [8.142, 3.291, 22.157], [1.136, 5.815, 21.962], [3.263, 3.975, 17.671], [3.121, 4.298, 20.349], [5.963, 3.631, 17.529], [2.788, 6.099, 17.756], [2.802, 6.998, 19.808], [2.894, 8.222, 23.973], [6.16, 0.077, 15.764], [4.464, 0.213, 19.709], [9.57, 4.265, 20.316], [6.395, 5.783, 23.921], [6.811, 7.207, 20.019], [6.394, 8.224, 23.979], [2.984, 3.735, 15.457], [6.4, 9.658, 22.451], [8.152, 0.567, 21.967], [1.174, 0.291, 19.548], [8.138, 5.593, 19.798], [6.393, 4.409, 22.448], [8.208, 8.957, 17.787], [9.892, 2.976, 23.975], [2.894, 0.533, 23.916], [8.146, 7.072, 23.549], [2.893, 2.974, 23.973], [4.792, 5.879, 18.59], [9.444, 7.143, 19.948], [1.147, 8.542, 22.151], [9.891, 5.784, 23.917], [2.898, 9.658, 22.448], [6.285, 5.664, 16.459], [3.099, 3.988, 13.444], [10.086, 5.443, 16.506], [1.055, 0.95, 17.544], [8.072, 2.063, 19.913], [1.174, 3.499, 19.327], [10.229, 4.863, 13.899], [10.258, 1.678, 19.784], [8.464, 8.558, 11.582], [8.014, 9.227, 15.531], [3.076, 7.839, 16.824], [9.983, 9.557, 20.354], [4.483, 5.264, 14.998], [7.049, 0.239, 12.987], [9.255, 2.506, 14.754], [3.892, 1.116, 12.221], [4.836, 0.727, 14.021], [4.443, 0.426, 17.679], [8.065, 5.386, 15.058], [1.53, 9.668, 16.374]]}, "structure_after_r2SCAN": {"cell_angstrom": [10.5, 10.5, 29.0], "elements": "O O Si O O O O Si Si O O Si O O O Si O O Si Si Si O O Si O O O Si O O Si Si O O O O O Si Si O O O Si Si O O Si O O Si O O O O O O O O O Si O Si Si O O O O Si Si O O Si O Hf O Hf O Hf Hf O O Hf Hf O O O O Hf O O O O O O O Hf O Hf O Hf O Hf O O Hf O O Hf O O O Hf O Hf O O O O O Hf O O O Hf O O O O Hf Hf O Hf Hf Hf O O O Hf O O O O O Hf Nd O Nd O Nd Nd O O Nd Nd O O O O O O Dy O O Dy", "tags": "01110100010100111001001000001100110001001010111011101010000110101111011111221112112122221122211211111212211122222222111112111212122112122221122211111111111111111111", "positions_angstrom": [[2.293, 9.936, 6.997], [6.831, 0.345, 10.41], [3.636, 6.744, 10.999], [2.609, 7.968, 10.777], [10.026, 10.475, 7.202], [8.725, 7.458, 13.466], [7.614, 9.796, 5.894], [3.198, 8.731, 6.403], [0.568, 2.601, 8.47], [8.007, 1.753, 17.388], [9.346, 1.275, 5.105], [3.217, 1.363, 10.749], [1.461, 1.271, 8.478], [9.196, 4.045, 5.237], [5.636, 4.432, 12.724], [6.378, 6.325, 9.592], [6.093, 8.075, 15.874], [6.15, 9.936, 8.049], [1.002, 10.329, 7.897], [6.87, 4.246, 11.71], [3.392, 6.002, 7.279], [3.493, 7.612, 7.556], [8.114, 5.111, 12.285], [0.441, 7.893, 5.603], [5.853, 1.203, 6.087], [0.282, 7.858, 7.244], [1.754, 5.787, 7.346], [6.083, 5.442, 6.545], [7.567, 7.277, 10.058], [4.171, 0.442, 9.699], [0.398, 6.431, 8.055], [9.341, 2.633, 6.026], [6.524, 4.813, 10.244], [3.51, 2.856, 10.168], [2.081, 8.043, 5.331], [0.166, 2.857, 6.928], [4.703, 9.292, 5.921], [2.942, 4.187, 9.494], [6.062, 10.117, 6.433], [10.09, 9.16, 5.021], [0.03, 2.84, 12.331], [6.029, 2.026, 8.548], [10.453, 3.356, 13.856], [9.2, 10.286, 5.797], [0.959, 9.401, 9.222], [1.441, 3.852, 8.994], [0.028, 1.753, 11.13], [9.614, 5.577, 7.459], [9.214, 0.758, 11.482], [4.318, 5.161, 13.347], [10.009, 2.373, 9.696], [6.267, 6.156, 7.988], [2.89, 5.373, 10.577], [4.55, 5.86, 6.078], [1.554, 1.17, 11.015], [10.116, 6.56, 5.091], [7.469, 5.895, 5.771], [5.995, 3.833, 6.548], [8.076, 2.392, 7.006], [5.722, 0.554, 9.196], [4.062, 6.569, 12.564], [9.087, 5.544, 5.882], [7.58, 1.085, 11.687], [3.85, 4.76, 8.249], [0.098, 8.523, 11.506], [1.208, 2.96, 14.828], [4.971, 6.969, 10.128], [1.069, 8.202, 10.301], [6.465, 2.39, 7.03], [7.249, 2.658, 11.72], [0.524, 6.793, 9.596], [8.756, 5.828, 13.576], [6.54, 4.527, 20.117], [8.149, 8.993, 19.47], [4.687, 0.806, 21.8], [8.179, 2.068, 23.379], [10.363, 3.56, 17.306], [0.916, 7.862, 19.741], [4.716, 3.974, 19.075], [6.425, 3.219, 23.808], [2.824, 1.78, 19.464], [4.704, 9.27, 16.575], [9.925, 4.653, 22.277], [6.581, 10.206, 20.161], [4.686, 6.056, 21.795], [9.932, 0.777, 23.753], [1.176, 0.811, 21.796], [4.681, 7.315, 23.376], [0.896, 6.217, 18.35], [8.214, 5.743, 17.714], [9.935, 8.468, 23.806], [8.182, 8.784, 21.993], [4.684, 8.782, 21.988], [4.554, 2.464, 15.421], [3.516, 10.121, 15.141], [4.68, 2.068, 23.379], [5.665, 2.118, 19.172], [4.778, 7.414, 19.899], [10.033, 10.448, 15.518], [9.823, 1.824, 16.455], [1.894, 5.577, 15.902], [1.177, 2.068, 23.378], [4.821, 8.971, 18.695], [1.176, 3.535, 21.986], [1.178, 7.319, 23.373], [2.822, 9.855, 20.241], [1.118, 9.141, 18.264], [5.916, 1.892, 16.946], [6.436, 0.777, 23.751], [4.679, 3.53, 21.984], [2.928, 6.026, 23.738], [9.932, 9.905, 22.28], [8.175, 6.061, 21.796], [2.928, 4.649, 22.274], [8.176, 3.534, 21.988], [1.17, 6.059, 21.793], [3.175, 4.154, 17.583], [3.141, 4.561, 20.206], [5.859, 3.837, 17.349], [2.77, 6.278, 17.59], [2.818, 7.214, 19.615], [2.929, 8.466, 23.804], [6.23, 0.261, 15.674], [4.497, 0.421, 19.561], [9.599, 4.465, 20.155], [6.43, 6.026, 23.752], [6.834, 7.42, 19.828], [6.429, 8.467, 23.81], [2.957, 3.867, 15.387], [6.435, 9.901, 22.282], [8.187, 0.81, 21.798], [1.202, 0.506, 19.341], [8.172, 5.818, 19.635], [6.428, 4.652, 22.279], [8.224, 9.136, 17.591], [9.927, 3.22, 23.806], [2.929, 0.776, 23.746], [8.181, 7.316, 23.38], [2.928, 3.217, 23.804], [4.802, 6.075, 18.4], [9.459, 7.363, 19.757], [1.181, 8.785, 21.982], [9.926, 6.027, 23.748], [2.932, 9.901, 22.279], [6.321, 5.853, 16.36], [3.083, 4.144, 13.384], [10.092, 5.483, 16.385], [1.11, 1.084, 17.341], [8.097, 2.323, 19.796], [1.197, 3.718, 19.23], [10.223, 5.025, 13.81], [10.279, 1.869, 19.56], [8.44, 8.667, 11.491], [7.984, 9.366, 15.306], [3.101, 8.033, 16.697], [10.033, 9.763, 20.184], [4.529, 5.36, 14.958], [7.146, 0.161, 12.953], [9.231, 2.715, 14.723], [3.884, 1.132, 12.162], [4.853, 0.865, 13.966], [4.464, 0.617, 17.548], [8.077, 5.529, 14.998], [1.538, 9.819, 16.179]]}, "notes_on_the_results": {"known_limit": "Where our DFT code holds a lanthanide's 4f shell in the core, it uses pslibrary's PAW files with an added f projector. That projector was set by agreement with VASP, so a repeat in VASP isn't wholly independent. "}, "run_times": ["melt and quench of 2 cells with the learned potential PET-MAD, 64 runs (164 atoms): 2,217 to 6,336 s each on 4 vCPUs (AMD EPYC, Intel Xeon).", "r²SCAN relaxation in our DFT code, 128 runs (164 atoms): 153 to 1,060 s each on 16 vCPUs (AMD EPYC, Intel Xeon).", "HSE06 single point in our DFT code, 4 runs (164 atoms): 430 to 1,171 s each on 16 vCPUs (AMD EPYC, Intel Xeon)."]}